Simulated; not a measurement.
{"material": "amorphous SiO₂/largely crystalline HfO₂ with an oxide layer of 50% Dy and 50% V", "family": "dipole layers between amorphous silica and largely crystalline hafnia", "design": {"dopant": "Dy", "codopant": "V", "share": 50}, "added_cations_1e14_per_cm2": {"Dy": 3.63, "V": 3.63}, "method": "Learned potentials made this structure. NEP89 quenched the two films, and PET-MAD relaxed them, and then, with every mass set to 25 u, melted the middle of the stack at 5000 K, held it at 3200 K for 4.5 ps, cooled it to 1400 K in 9 ps and then to 100 K, and relaxed it. r²SCAN in our DFT code at 500 eV (PAW, Γ point, dipole correction) then relaxed it for up to 12 steps, towards 0.12 eV/Å. Atoms tagged 0 stayed where the potentials put them, and those tagged 2 moved as one body. The undoped stacks' and crystalline oxides' values were calculated beforehand in our DFT code, with the same PAW files. A threshold shift is the vacuum step of a blank, which is the same stack with a layer of HfO₂, less this stack's. The learned potential is poor for open 4f shells, so it melted Y in place of Dy, and only the DFT relaxation tells the two apart. There Dy is trivalent, with its 4f electrons held in the core, so their levels are left out of the gap.", "check_against_measurements": "This method missed its check: for six elements, differences between mean shifts were 0.32 V off, where 0.25 was allowed and predicting no change gives 0.44. That supports a large change's direction, and not its size. The other quantities are unchecked. Measured with Dy alone, in other stacks: about −0.25 V from a 1 nm cap, of which an unknown share reached the interface (Van Elshocht et al., Journal of Vacuum Science and Technology B 27, 209, 2009). No measured shift was compared for V.", "limits": "There is no silicon channel, gate metal or fixed charge, and the layer was put at the interface by hand. The potentials have no explicit long-range electrostatics. PET-MAD's energies favour large dipoles more than r²SCAN's do, so it probably exaggerates differences between layers. The slab's free faces can set its gap. The melt's height is fixed by an assumed volume for each oxide, which the added thickness mostly repeats.", "note": "This is one small glass. Its step scatters from glass to glass by 0.6 to 1.2 V, depending on the layer, so only the mean of many is a prediction. A state's shares are as our DFT code divides it among the atoms, and another division would give other shares.", "caution": "Some of these results are doubtful; see the notes after them.", "zero_of_the_shifts": "The blank only adds HfO₂ to HfO₂, which should shift nothing, yet its vacuum step lies 0.26 ± 0.05 V from that of the stack with no layer, for an unknown cause. So the zero of these shifts is unsure by about that much, and those from the blank were mostly more negative than the measured ones.", "threshold_shift_of_all_cells_V": {"mean": -0.297, "standard_error": 0.083, "cells": 126, "mean_from_the_stack_with_no_layer": -0.037}, "r2SCAN": {"vacuum_step_hafnia_less_silica_eV": 0.151, "slab_gap_eV": 1.538, "highest_filled_state_shares": {"O": 0.96, "Si": 0.0, "Hf": 0.04, "Dy": 0.0, "V": 0.0}, "lowest_empty_state_shares": {"O": 0.28, "Si": 0.01, "Hf": 0.01, "Dy": 0.01, "V": 0.7}, "threshold_shift_V": -1.205, "largest_force_left_eV_per_angstrom": 0.097, "dopants": {"Dy": {"effective_coordination_number": 5.15, "oxygen_bond_angstrom": 2.275, "share_of_its_oxygens_on_Si": 0.11, "share_of_its_oxygens_on_Hf": 0.68}, "V": {"effective_coordination_number": 3.73, "oxygen_bond_angstrom": 1.703, "share_of_its_oxygens_on_Si": 0.19, "share_of_its_oxygens_on_Hf": 0.56}}, "Si_O_Si_bridges": 46, "oxygens_on_one_Si": 4, "O_O_bonds": 0}, "structure_from_the_learned_potentials": {"cell_angstrom": [10.5, 10.5, 30.0], "elements": "O Si O O O Si Si Si Si O O Si O O Si O O Si O O O Si O O O O O Si Si Si O O O O O Si O Si O Si O O O Si Si O O O Si Si O O Si O Si O O O O O O Si O O Si O O O O O O Si Hf O O Hf O Hf O Hf O O Hf O Hf O O O O O Hf Hf Hf O O Hf O O O Hf O Hf O Hf O O O O Hf Hf Hf Hf O Hf O O O Hf O O O O O Hf O Hf O O O O Hf O O O O Hf O O O O O Hf O O Dy O O O Dy O O O O O O O Dy O O V Dy V V O O V O O", "tags": "000101101000011110101101111000110100010111000001100111101000011001010111222211211122221111112221221122221111221112222112212122111112211121222211111111111111111111111111", "positions_angstrom": [[9.705, 2.914, 5.473], [5.353, 4.503, 6.884], [2.316, 9.972, 5.998], [6.052, 3.823, 10.813], [0.91, 6.389, 7.813], [8.78, 5.808, 12.347], [5.342, 0.042, 11.932], [0.956, 6.766, 6.214], [1.462, 7.358, 11.678], [6.154, 0.969, 8.079], [7.594, 1.298, 5.911], [10.492, 2.656, 8.623], [0.578, 3.699, 7.528], [8.15, 8.591, 10.482], [4.863, 2.754, 11.093], [1.648, 7.41, 10.084], [2.256, 10.197, 10.401], [9.18, 1.547, 6.249], [5.408, 10.144, 10.336], [6.654, 5.392, 6.504], [0.985, 3.588, 11.879], [2.412, 9.999, 12.01], [1.204, 1.643, 9.001], [1.258, 0.316, 12.755], [7.506, 6.676, 12.927], [5.622, 1.655, 12.06], [9.664, 1.851, 12.387], [7.882, 5.614, 7.51], [3.874, 9.891, 6.534], [2.011, 6.292, 8.999], [10.439, 7.946, 11.82], [6.406, 6.373, 10.101], [5.508, 2.968, 6.367], [1.981, 5.897, 12.165], [10.183, 0.298, 5.9], [0.75, 9.684, 6.463], [4.953, 0.424, 5.831], [7.857, 7.115, 9.845], [9.308, 1.839, 7.848], [2.222, 4.477, 11.371], [10.187, 10.235, 10.344], [3.588, 3.628, 11.654], [0.666, 5.363, 5.391], [6.073, 1.426, 6.513], [3.725, 6.947, 6.696], [9.153, 5.271, 6.665], [5.13, 4.514, 8.505], [2.146, 4.864, 9.773], [9.931, 3.212, 11.603], [10.303, 4.247, 6.206], [4.221, 5.457, 6.239], [9.822, 3.192, 9.986], [1.006, 0.068, 9.432], [9.142, 9.916, 12.717], [6.301, 4.812, 9.588], [3.804, 10.355, 8.098], [10.183, 0.622, 14.792], [2.442, 7.147, 5.76], [4.506, 8.368, 6.459], [0.769, 9.697, 8.096], [0.193, 8.203, 5.997], [9.461, 9.147, 11.301], [6.255, 9.532, 12.876], [7.91, 7.113, 8.16], [4.909, 0.551, 9.048], [2.37, 8.44, 12.428], [7.689, 4.542, 8.731], [4.37, 1.927, 9.772], [3.37, 6.848, 8.293], [3.84, 10.482, 12.508], [8.785, 4.192, 12.209], [10.232, 0.587, 13.201], [0.914, 6.554, 24.17], [0.906, 2.552, 22.602], [0.914, 5.078, 22.787], [4.412, 1.3, 24.183], [9.684, 8.937, 21.001], [2.869, 5.884, 17.959], [2.664, 5.404, 24.603], [0.994, 2.409, 20.497], [4.639, 1.08, 19.177], [6.056, 10.023, 16.807], [6.162, 3.964, 23.076], [6.164, 0.152, 24.609], [0.911, 1.297, 24.182], [7.91, 10.331, 22.788], [7.445, 1.655, 18.532], [2.578, 3.696, 20.944], [1.137, 6.061, 19.097], [1.6, 1.933, 18.594], [4.154, 2.525, 20.508], [6.104, 10.264, 18.771], [7.913, 6.553, 24.173], [4.409, 7.801, 22.595], [0.912, 10.332, 22.781], [9.737, 5.143, 19.253], [2.661, 2.594, 24.557], [7.908, 2.554, 22.597], [0.394, 3.764, 15.151], [2.558, 0.062, 18.842], [6.165, 7.844, 24.55], [7.912, 1.302, 24.181], [4.413, 10.329, 22.794], [2.662, 3.962, 23.081], [10.061, 3.871, 20.737], [1.105, 9.11, 19.036], [2.566, 1.043, 20.724], [9.868, 1.169, 20.211], [6.162, 9.215, 23.078], [9.661, 9.218, 23.067], [4.919, 8.085, 16.997], [5.774, 5.189, 19.365], [6.521, 8.028, 18.357], [4.413, 6.548, 24.178], [2.656, 7.846, 24.548], [9.655, 2.598, 24.559], [7.908, 7.803, 22.588], [0.717, 7.75, 20.486], [9.268, 7.294, 18.567], [9.663, 5.409, 24.601], [4.412, 5.077, 22.788], [4.235, 9.127, 18.734], [9.663, 7.849, 24.538], [4.528, 7.929, 20.534], [4.409, 2.55, 22.598], [2.661, 9.215, 23.073], [8.12, 2.036, 15.714], [3.571, 1.92, 16.524], [9.489, 6.432, 20.827], [6.132, 9.217, 20.815], [8.036, 7.849, 20.324], [9.664, 0.154, 24.598], [6.163, 5.402, 24.601], [2.663, 8.605, 20.965], [1.855, 10.392, 16.938], [7.906, 3.341, 17.046], [2.658, 0.152, 24.602], [6.314, 6.611, 20.628], [7.912, 5.081, 22.785], [0.915, 7.803, 22.584], [6.159, 2.595, 24.552], [9.66, 3.966, 23.082], [5.806, 3.752, 20.773], [0.403, 6.312, 16.19], [0.791, 1.856, 16.527], [6.165, 7.793, 15.271], [7.664, 5.052, 18.578], [4.846, 7.163, 13.014], [0.545, 8.603, 16.979], [3.886, 6.237, 19.716], [9.032, 8.607, 16.03], [9.775, 3.491, 17.892], [5.029, 6.14, 17.481], [9.692, 0.446, 17.434], [8.502, 5.032, 15.85], [2.972, 4.492, 16.5], [8.053, 10.449, 15.504], [8.904, 6.21, 10.746], [2.888, 7.591, 16.967], [6.202, 7.778, 13.487], [7.934, 7.007, 16.89], [8.903, 0.744, 18.919], [4.181, 3.342, 17.002], [4.114, 3.793, 18.752], [8.097, 9.787, 19.264], [10.134, 5.231, 15.151], [5.864, 3.555, 16.704], [9.903, 6.001, 13.54]]}, "structure_after_r2SCAN": {"cell_angstrom": [10.5, 10.5, 30.0], "elements": "O Si O O O Si Si Si Si O O Si O O Si O O Si O O O Si O O O O O Si Si Si O O O O O Si O Si O Si O O O Si Si O O O Si Si O O Si O Si O O O O O O Si O O Si O O O O O O Si Hf O O Hf O Hf O Hf O O Hf O Hf O O O O O Hf Hf Hf O O Hf O O O Hf O Hf O Hf O O O O Hf Hf Hf Hf O Hf O O O Hf O O O O O Hf O Hf O O O O Hf O O O O Hf O O O O O Hf O O Dy O O O Dy O O O O O O O Dy O O V Dy V V O O V O O", "tags": "000101101000011110101101111000110100010111000001100111101000011001010111222211211122221111112221221122221111221112222112212122111112211121222211111111111111111111111111", "positions_angstrom": [[9.705, 2.914, 5.473], [5.353, 4.503, 6.884], [2.316, 9.972, 5.998], [6.003, 3.85, 10.811], [0.91, 6.389, 7.813], [8.629, 5.874, 12.245], [5.222, 0.13, 11.941], [0.956, 6.766, 6.214], [1.376, 7.394, 11.646], [6.154, 0.969, 8.079], [7.594, 1.298, 5.911], [10.492, 2.656, 8.623], [0.578, 3.699, 7.528], [8.025, 8.643, 10.387], [4.78, 2.811, 11.064], [1.706, 7.429, 10.077], [2.166, 10.179, 10.433], [9.18, 1.547, 6.249], [5.353, 10.177, 10.365], [6.654, 5.392, 6.504], [0.903, 3.609, 11.882], [2.282, 10.018, 12.049], [1.204, 1.643, 9.001], [1.104, 0.356, 12.738], [7.304, 6.699, 12.758], [5.473, 1.73, 12.08], [9.53, 1.894, 12.327], [7.882, 5.614, 7.51], [3.874, 9.891, 6.534], [2.011, 6.292, 8.999], [10.369, 8.027, 11.617], [6.345, 6.389, 10.04], [5.508, 2.968, 6.367], [1.87, 5.929, 12.152], [10.183, 0.298, 5.9], [0.75, 9.684, 6.463], [4.953, 0.424, 5.831], [7.778, 7.152, 9.8], [9.308, 1.839, 7.848], [2.132, 4.509, 11.376], [10.075, 10.322, 10.226], [3.512, 3.676, 11.628], [0.666, 5.363, 5.391], [6.073, 1.426, 6.513], [3.725, 6.947, 6.696], [9.153, 5.271, 6.665], [5.13, 4.514, 8.505], [2.081, 4.867, 9.77], [9.848, 3.265, 11.582], [10.303, 4.247, 6.206], [4.221, 5.457, 6.239], [9.803, 3.224, 9.959], [0.967, 0.081, 9.422], [8.99, 9.945, 12.536], [6.294, 4.816, 9.58], [3.804, 10.355, 8.098], [9.872, 0.531, 14.674], [2.442, 7.147, 5.76], [4.506, 8.368, 6.459], [0.769, 9.697, 8.096], [0.193, 8.203, 5.997], [9.36, 9.203, 11.148], [6.214, 9.743, 12.92], [7.91, 7.113, 8.16], [4.909, 0.551, 9.048], [2.189, 8.472, 12.51], [7.689, 4.542, 8.731], [4.351, 1.946, 9.74], [3.37, 6.848, 8.293], [3.729, 10.484, 12.523], [8.692, 4.258, 12.146], [10.04, 0.585, 13.101], [0.183, 6.851, 23.635], [0.174, 2.849, 22.067], [0.182, 5.374, 22.252], [3.681, 1.597, 23.648], [8.959, 9.19, 20.463], [2.055, 6.169, 17.366], [1.932, 5.7, 24.068], [0.267, 2.7, 20.016], [3.94, 1.288, 18.723], [5.43, 10.217, 16.262], [5.43, 4.26, 22.541], [5.433, 0.449, 24.074], [0.179, 1.594, 23.647], [7.179, 10.628, 22.253], [6.777, 1.876, 17.961], [1.847, 3.993, 20.388], [0.407, 6.238, 18.691], [1.006, 2.118, 18.218], [3.404, 2.795, 19.975], [5.412, 10.502, 18.257], [7.181, 6.85, 23.638], [3.677, 8.098, 22.06], [0.181, 10.629, 22.246], [8.994, 5.378, 18.809], [1.929, 2.891, 24.022], [7.176, 2.85, 22.062], [-0.042, 3.904, 14.86], [1.894, 0.166, 18.599], [5.433, 8.14, 24.015], [7.18, 1.599, 23.646], [3.682, 10.625, 22.259], [1.931, 4.259, 22.546], [9.288, 4.106, 20.285], [0.351, 9.257, 18.471], [1.864, 1.324, 20.353], [9.176, 1.383, 19.757], [5.43, 9.512, 22.543], [8.93, 9.515, 22.532], [4.236, 8.308, 16.495], [5.037, 5.448, 18.816], [5.835, 8.27, 17.855], [3.681, 6.845, 23.643], [1.924, 8.143, 24.013], [8.923, 2.895, 24.024], [7.176, 8.1, 22.053], [-0.051, 7.961, 19.962], [8.516, 7.487, 18.154], [8.932, 5.705, 24.066], [3.68, 5.374, 22.252], [3.582, 9.348, 18.226], [8.931, 8.146, 24.003], [3.824, 8.157, 20.012], [3.677, 2.846, 22.062], [1.929, 9.511, 22.538], [7.658, 2.215, 15.216], [2.785, 2.324, 15.904], [8.753, 6.664, 20.383], [5.416, 9.468, 20.278], [7.3, 8.103, 19.848], [8.932, 0.451, 24.063], [5.431, 5.699, 24.066], [1.967, 9.009, 20.354], [1.415, 10.637, 16.608], [7.286, 3.494, 16.56], [1.926, 0.448, 24.066], [5.567, 6.85, 20.096], [7.18, 5.378, 22.25], [0.183, 8.1, 22.049], [5.428, 2.891, 24.017], [8.929, 4.262, 22.547], [5.045, 4.022, 20.218], [0.074, 6.415, 16.057], [0.342, 2.037, 16.192], [5.551, 7.808, 14.825], [6.934, 5.247, 18.023], [4.76, 7.501, 12.299], [-0.032, 9.035, 16.369], [3.133, 6.529, 19.118], [8.362, 8.748, 15.535], [9.111, 3.655, 17.512], [4.346, 6.384, 16.944], [9.131, 0.6, 17.055], [8.083, 5.251, 15.459], [2.426, 4.896, 15.837], [7.395, 10.61, 15.064], [8.84, 6.258, 10.663], [2.22, 7.901, 16.443], [6.01, 7.881, 13.164], [7.25, 7.18, 16.475], [8.244, 0.976, 18.444], [3.538, 3.69, 16.381], [3.403, 4.04, 18.136], [7.39, 10.04, 18.764], [9.769, 5.387, 14.974], [5.252, 3.742, 16.099], [9.751, 6.206, 13.376]]}, "notes_on_the_results": {"known_limit": "Where our DFT code holds a lanthanide's 4f shell in the core, it uses pslibrary's PAW files with an added f projector. That projector was set by agreement with VASP, so a repeat in VASP isn't wholly independent. "}, "run_times": ["melt and quench of 2 cells with the learned potential PET-MAD, 64 runs (168 atoms): 2,543 to 5,725 s each on 4 vCPUs (AMD EPYC, Intel Xeon).", "r²SCAN relaxation in our DFT code, 128 runs (168 atoms): 115 to 1,198 s each on 16 vCPUs (AMD EPYC, Intel Xeon).", "HSE06 single point in our DFT code, 4 runs (168 atoms): 693 to 1,513 s each on 16 vCPUs (AMD EPYC, Intel Xeon)."]}